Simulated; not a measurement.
{"formula": "Ta3Au4", "space_group": "I4/mmm", "property": "Mössbauer parameters", "of": {"nucleus": "197Au"}, "method": {"name": "r²SCAN", "program": "dft", "known_error": "Those of linear gold(I) were 11 to 38% too small, and those of square-planar gold(III) up to 1.9 mm/s off, most of all where the measured one is near zero."}, "notes": ["Spin–orbit coupling is left out, which can move the gradients at and beside Ta and Au. In our tests it moved some heavy elements' by next to nothing, and Bi's in Bi₂Se₃ by over half.", "The line was fitted to shifts from −1.47 to +2.45 mm/s, so one outside that range may be further off."], "caution": "The crystal's structure or ground state is in some doubt; see the notes after the results.", "structure": {"cell": {"a": 3.434, "c": 20.693}, "sites": [["Ta", "2a", 0, 0, 0], ["Ta", "4e", 0, 0, 0.2857], ["Au", "4e", 0, 0, 0.1408], ["Au", "4e", 0, 0, 0.4292]], "relaxed_in": "r²SCAN", "starting_structure": "a calculated one from the Alexandria database"}, "values": {"sites": {"Au1": {"isomer_shift_mm_per_s": null, "quadrupole_splitting_mm_per_s": -1.74, "Vzz_1e21_V_per_m2": -16.4, "asymmetry": 0, "Vzz_axis": "along c (towards a neighbouring Ta)"}, "Au2": {"isomer_shift_mm_per_s": null, "quadrupole_splitting_mm_per_s": 0.66, "Vzz_1e21_V_per_m2": 6.25, "asymmetry": 0, "Vzz_axis": "along c (along its bonds to Au and Ta)"}}}, "ground_state": {"method": "r²SCAN", "program": "dft", "energy_above_hull_meV_per_atom": 65, "magnetic_order": "none", "kind_of_order_is_decided_in_this_method": false}, "notes_on_the_results": {"notes": ["The parameters are for atoms at rest. Velocities are for the γ ray of 77.3 keV. The splitting has the sign of eQVzz, for the ground level's tabulated quadrupole moment Q of +547 mb (Stone, IAEA, INDC(NDS)-0833, 2021). A site's number counts its element's sites in the structure's order.", "At Au1 the isomer shift comes out as +3.55 mm/s.", "At Au2 the isomer shift comes out as +3.56 mm/s.", "By Löwdin's projections in the DFT code, Au1's d orbitals hold 9.54 electrons, and dxy + dx²−y² − (dxz + dyz)/2 − dz² is +0.06, with z along the axis of Vzz; Au2's d orbitals hold 9.54 electrons, and dxy + dx²−y² − (dxz + dyz)/2 − dz² is +0.05, with z along the axis of Vzz. These counts move charge from anions to cations, so they compare only between sites with like neighbours, and to about 0.03 electron. A positive imbalance makes Vzz more positive, but uneven p orbitals, which aren't counted, often outweigh it.", "The isomer shift is against a source in Pt, from the density at the nucleus by a straight line that is fitted to the measured shifts of 12 sites. It misses those by nearly a fifth of their range, so the shift isn't given as a value.", "The remaining notes are on the crystal's structure and ground state.", "The magnetic order is undecided, since the lowest states are too close to rank with confidence."]}, "run_times": {"this_property": ["r²SCAN single point with electric field gradients (7 atoms, 3,200 k-points): 1.8 min on 4 vCPUs (Intel Xeon).", "r²SCAN single point with electric field gradients on a coarser k-mesh as a check (7 atoms, 1,600 k-points): 60 s on 4 vCPUs (Intel Xeon).", "r²SCAN single point (7 atoms, 784 k-points): 32 s on 4 vCPUs (Intel Xeon).", "Together these used 13 vCPU-minutes."]}}